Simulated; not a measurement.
{"formula": "Mo3Pd2N", "space_group": "P4_132", "property": "shifts of the vibrations at Γ with pressure", "method": {"name": "harmonic modes at Γ, from force constants by perturbation theory in r²SCAN, in cells with 2% less and more volume, with the shape and atoms relaxed", "program": "The DFT code, with our own scripts for the modes and their slopes", "known_error": "In our only test on a metal, Sb, the slope was nearly twice the measured one, while in 14 insulators without moments, half of 62 measured slopes, all under 10 cm⁻¹ per GPa, were met within 0.4."}, "notes": ["A Grüneisen parameter is −d ln ν/d ln V, and a slope is that times the frequency over the bulk modulus, both at zero pressure and 0 K.", "In our tests, two codes' Grüneisen parameters differed by up to 0.15 for lines above 170 cm⁻¹, and mostly by up to 0.4 for those from 90 to 150, and none under 90 was compared. For a line near 90 cm⁻¹ that pressure softens fast, they were −5.9 and −4.4.", "In our tests on 20 non-magnetic metals in r²SCAN, 1.5 times the k-points along each axis changed the highest line's Grüneisen parameter by 3% or less in 18, and by 10 and 14% in the other two.", "The k-points can move a metal's low modes far: in our tests a denser mesh raised one by half in one metal, and made a large imaginary one real in another."], "caution": "Some of these results are doubtful; see the notes after them.", "structure": {"cell": {"a": 6.823}, "sites": [["Mo", "12d", 0.125, 0.2019, 0.4519], ["Pd", "8c", 0.0601, 0.0601, 0.0601], ["N", "4a", 0.375, 0.375, 0.375]], "relaxed_in": "r²SCAN", "starting_structure": "a measured one from the Crystallography Open Database"}, "values": {"highest_mode_slope_cm-1_per_GPa": 4.5, "highest_mode_gruneisen_parameter": 2.39, "least_gruneisen_parameter_of_modes_from_50_cm-1": 1.64, "modes": [{"frequency_cm-1": 89, "symmetry": "A2", "allowed_in": "neither Raman nor infrared", "gruneisen_parameter": 6.7, "slope_cm-1_per_GPa": 2.1, "kinetic_energy_and_motion": "Mo 80%, Pd 16%"}, {"frequency_cm-1": 102, "symmetry": "E", "allowed_in": "Raman", "gruneisen_parameter": 2.6, "slope_cm-1_per_GPa": 0.9, "kinetic_energy_and_motion": "Pd 87%"}, {"frequency_cm-1": 108, "symmetry": "T1", "allowed_in": "infrared", "gruneisen_parameter": 2.7, "slope_cm-1_per_GPa": 1.0, "kinetic_energy_and_motion": "Pd 84%, Mo 16%"}, {"frequency_cm-1": 113, "symmetry": "A2", "allowed_in": "neither Raman nor infrared", "gruneisen_parameter": 4.2, "slope_cm-1_per_GPa": 1.7, "kinetic_energy_and_motion": "Mo 62%, Pd 38%"}, {"frequency_cm-1": 130, "symmetry": "A1", "allowed_in": "Raman", "gruneisen_parameter": 1.7, "slope_cm-1_per_GPa": 0.8, "kinetic_energy_and_motion": "Pd 65%, Mo 35%"}, {"frequency_cm-1": 136, "symmetry": "T2", "allowed_in": "Raman", "gruneisen_parameter": 2.2, "slope_cm-1_per_GPa": 1.0, "kinetic_energy_and_motion": "Pd 85%, Mo 15%"}, {"frequency_cm-1": 145, "symmetry": "T1", "allowed_in": "infrared", "gruneisen_parameter": 2.3, "slope_cm-1_per_GPa": 1.2, "kinetic_energy_and_motion": "Mo 73%, Pd 25%"}, {"frequency_cm-1": 156, "symmetry": "T1", "allowed_in": "infrared", "gruneisen_parameter": 1.8, "slope_cm-1_per_GPa": 1.0, "kinetic_energy_and_motion": "Mo 61%, Pd 36%"}, {"frequency_cm-1": 156, "symmetry": "E", "allowed_in": "Raman", "gruneisen_parameter": 2.0, "slope_cm-1_per_GPa": 1.1, "kinetic_energy_and_motion": "Mo 85%"}, {"frequency_cm-1": 167, "symmetry": "E", "allowed_in": "Raman", "gruneisen_parameter": 2.4, "slope_cm-1_per_GPa": 1.4, "kinetic_energy_and_motion": "Mo 96%"}, {"frequency_cm-1": 175, "symmetry": "T1", "allowed_in": "infrared", "gruneisen_parameter": 2.35, "slope_cm-1_per_GPa": 1.4, "kinetic_energy_and_motion": "Mo 69%, Pd 28%"}, {"frequency_cm-1": 177, "symmetry": "T2", "allowed_in": "Raman", "gruneisen_parameter": 2.38, "slope_cm-1_per_GPa": 1.5, "kinetic_energy_and_motion": "Mo 91%"}, {"frequency_cm-1": 181, "symmetry": "A2", "allowed_in": "neither Raman nor infrared", "gruneisen_parameter": 2.11, "slope_cm-1_per_GPa": 1.3, "kinetic_energy_and_motion": "Mo 53%, Pd 46%"}, {"frequency_cm-1": 183, "symmetry": "T2", "allowed_in": "Raman", "gruneisen_parameter": 1.64, "slope_cm-1_per_GPa": 1.1, "kinetic_energy_and_motion": "Mo 97%"}, {"frequency_cm-1": 193, "symmetry": "E", "allowed_in": "Raman", "gruneisen_parameter": 2.25, "slope_cm-1_per_GPa": 1.5, "kinetic_energy_and_motion": "Mo 97%"}, {"frequency_cm-1": 193, "symmetry": "T1", "allowed_in": "infrared", "gruneisen_parameter": 2.47, "slope_cm-1_per_GPa": 1.7, "kinetic_energy_and_motion": "Mo 87%"}, {"frequency_cm-1": 203, "symmetry": "T1", "allowed_in": "infrared", "gruneisen_parameter": 2.41, "slope_cm-1_per_GPa": 1.7, "kinetic_energy_and_motion": "Mo 75%, Pd 25%"}, {"frequency_cm-1": 203, "symmetry": "T2", "allowed_in": "Raman", "gruneisen_parameter": 2.17, "slope_cm-1_per_GPa": 1.5, "kinetic_energy_and_motion": "Mo 86%"}, {"frequency_cm-1": 215, "symmetry": "T1", "allowed_in": "infrared", "gruneisen_parameter": 2.6, "slope_cm-1_per_GPa": 2.0, "kinetic_energy_and_motion": "Mo 51%, Pd 49%"}, {"frequency_cm-1": 223, "symmetry": "A1", "allowed_in": "Raman", "gruneisen_parameter": 2.69, "slope_cm-1_per_GPa": 2.1, "kinetic_energy_and_motion": "Mo 65%, Pd 35%"}, {"frequency_cm-1": 227, "symmetry": "T2", "allowed_in": "Raman", "gruneisen_parameter": 1.91, "slope_cm-1_per_GPa": 1.5, "kinetic_energy_and_motion": "Pd 90%"}, {"frequency_cm-1": 243, "symmetry": "T2", "allowed_in": "Raman", "gruneisen_parameter": 2.28, "slope_cm-1_per_GPa": 1.9, "kinetic_energy_and_motion": "Mo 92%"}, {"frequency_cm-1": 262, "symmetry": "T2", "allowed_in": "Raman", "gruneisen_parameter": 1.97, "slope_cm-1_per_GPa": 1.8, "kinetic_energy_and_motion": "Pd 94%"}, {"frequency_cm-1": 263, "symmetry": "E", "allowed_in": "Raman", "gruneisen_parameter": 1.96, "slope_cm-1_per_GPa": 1.8, "kinetic_energy_and_motion": "Pd 96%"}, {"frequency_cm-1": 484, "symmetry": "T1", "allowed_in": "infrared", "gruneisen_parameter": 2.09, "slope_cm-1_per_GPa": 3.5, "kinetic_energy_and_motion": "N 92%; stretches Mo–N"}, {"frequency_cm-1": 507, "symmetry": "A2", "allowed_in": "neither Raman nor infrared", "gruneisen_parameter": 2.63, "slope_cm-1_per_GPa": 4.7, "kinetic_energy_and_motion": "N 95%; stretches Mo–N"}, {"frequency_cm-1": 508, "symmetry": "E", "allowed_in": "Raman", "gruneisen_parameter": 1.94, "slope_cm-1_per_GPa": 3.4, "kinetic_energy_and_motion": "N 95%; stretches Mo–N"}, {"frequency_cm-1": 521, "symmetry": "T2", "allowed_in": "Raman", "gruneisen_parameter": 1.76, "slope_cm-1_per_GPa": 3.2, "kinetic_energy_and_motion": "N 97%; stretches Mo–N"}, {"frequency_cm-1": 543, "symmetry": "T1", "allowed_in": "infrared", "gruneisen_parameter": 2.39, "slope_cm-1_per_GPa": 4.5, "kinetic_energy_and_motion": "N 96%; stretches Mo–N"}], "bulk_modulus_GPa": 286}, "measured": ["Measured: bulk modulus 333 GPa (cubic, 300 K, high-pressure powder XRD in diamond-anvil cell)."], "ground_state": {"method": "r²SCAN", "program": "dft", "energy_above_hull_meV_per_atom": 0, "magnetic_order": "none"}, "notes_on_the_results": {"notes": ["If it's really a metal, free electrons largely hide the infrared lines.", "A separate calculation of its harmonic spectrum, by frozen waves, found no imaginary mode at its own wavevectors."]}, "run_times": {"this_property": ["r²SCAN relaxation in a fixed cell, 3 runs (24 atoms, 250 k-points): from 20 s (3 steps) to 31 s (4 steps) on 16 vCPUs (AMD EPYC), summing to 79 s.", "r²SCAN DFPT Γ-point phonons with their ground state, 3 runs (24 atoms, 250 k-points): 27 to 38 min each on 16 vCPUs (AMD EPYC), summing to 1.7 h.", "Together these used 27 vCPU-hours."]}}